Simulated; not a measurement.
{"formula": "K3Ir2O6", "space_group": "R-3", "property": "Bader charges", "method": {"name": "r²SCAN, with Bader's analysis of the density", "program": "our DFT code", "known_error": "In our tests on over 100 crystals, our DFT code's and VASP's mean charges of an element differed by 0.01 e in the median, and by about 0.3 e at most, in perchlorates, where our DFT code's match a calculation with all the electrons."}, "notes": ["Sites are numbered by element in the order of the structure's list, and are given only where an element's atoms differ by 0.05 e or more.", "A Bader charge is not an oxidation state: in a salt it's usually smaller, and in an alloy it also counts how the atoms share the space.", "Our own script averages the atoms' charges, and gives any maximum of the density on a bond between two like atoms of a non-metal or metalloid to those atoms.", "The values leave out spin–orbit coupling.", "The remaining notes are on the crystal's structure and ground state.", "With spin–orbit coupling a gap in r²SCAN is usually too narrow, so it needn't be nearer the real one than the gap without.", "The magnetic orders were compared without spin–orbit coupling, which is strong on Ir, and can change which is lowest.", "r²SCAN can choose the wrong magnetic order, or give one to a crystal that really has none."], "caution": "The crystal's structure or ground state is in some doubt; see the notes after the results.", "structure": {"cell": {"a": 10.828, "c": 10.572}, "sites": [["K", "18f", 0.0269, 0.3957, 0.3474], ["Ir", "3a", 0, 0, 0], ["Ir", "3b", 0, 0, 0.5], ["Ir", "6c", 0, 0, 0.2424], ["O", "18f", 0.0199, 0.1444, 0.3714], ["O", "18f", 0.0277, 0.1537, 0.8803]], "relaxed_in": "r²SCAN", "starting_structure": "a measured one from the Crystallography Open Database"}, "values": {"mean_charges_e": {"K": 0.86, "Ir": 1.77, "O": -1.02}, "charges_of_unlike_sites_e": {"Ir1": 1.85, "Ir2": 1.78, "Ir3": 1.73}, "mean_basin_volumes_Å3": {"K": 20.1, "Ir": 12.6, "O": 15.2}}, "ground_state": {"method": "r²SCAN", "program": "our DFT code", "energy_above_hull_meV_per_atom": 0, "magnetic_order": "ferrimagnetic"}, "notes_on_the_results": {"notes": ["The remaining notes are on the crystal's structure and ground state.", "Without a U, the gap in r²SCAN of a compound with moments on an open d shell can be several times too narrow.", "Spin–orbit coupling takes the ground state's largest spin moment from 0.52 to 0.14 μB."]}, "run_times": {"this_property": ["Our DFT code, r²SCAN single point with Bader charges (22 atoms, 128 k-points, spin-polarised): 46 s on 16 vCPUs (AMD EPYC)."]}}